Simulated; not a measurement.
{"formula": "GeS", "space_group": "Pnma", "property": "the electronic and static permittivities, Born charges and optical vibrations at Γ", "method": {"name": "the dielectric response, starting from the crystal as relaxed in r²SCAN+D4", "program": "our DFT code", "run_in": "r²SCAN+D4", "as_run": ["Our DFT code calculated the response to a field by perturbation theory in r²SCAN, and the vibrations at Γ from displacements in r²SCAN+D4, for the relaxed crystal."], "by_quantity": ["birefringence: r²SCAN, of the electrons alone, at long wavelengths; in size", "electronic permittivity: r²SCAN", "refractive index: r²SCAN, of the electrons alone, at long wavelengths"], "in_general": "Perturbation theory gives the electronic permittivity and, except in most magnets, the Born charges. Where it can't take the ground state's functional, another stands in. Harmonic vibrations give the ions' part. Against measurements, r²SCAN's electronic permittivity was typically 5% off (HSE06's 2%), at worst 31% high or 66% low, and the top frequency 3%. Across 120 crystals, r²SCAN's static permittivity was typically 4% off below 20, and 21% above. Our DFT code gives the electrons' response and force constants. A repeat uses VASP. Our own scripts take slopes where runs give only forces or Berry phases, impose symmetry and sum rules, find the modes, and apply Gonze and Lee's formulas.", "caveats": ["In our tests r²SCAN's ε∞ was 7% above measurement in GaAs, but 29% in Cu₂O, whose band edge has d states."]}, "notes": ["Our DFT code calculated the response to a field by perturbation theory in r²SCAN, and the vibrations at Γ from displacements in r²SCAN+D4, for the relaxed crystal."], "caution": "Some of these results are doubtful; see the notes after them.", "structure": {"cell": {"a": 10.619, "b": 3.596, "c": 4.454}, "sites": [["Ge", "4c", 0.1253, 0.25, 0.1321], ["S", "4c", 0.347, 0.25, 0.9895]], "relaxed_in": "r²SCAN+D4", "starting_structure": "a measured one from the Crystallography Open Database"}, "values": {"electronic_permittivity": "10.32 (in r²SCAN)", "static_permittivity": 17.2, "refractive_index": "3.213 (in r²SCAN)", "birefringence": "0.117 (in r²SCAN)", "lowest_optical_vibration_at_Γ_in_cm⁻¹": 42, "highest_vibration_at_Γ_without_the_longitudinal_shift_in_cm⁻¹": 340, "highest_vibration_at_Γ_with_the_longitudinal_shift_in_cm⁻¹": 340}, "notes_on_the_results": {"notes": ["Electronic permittivity ε∞, with the ions held: 10.31 along a, 10.71 along b and 9.95 along c, with a mean of 10.32. Well below the gap and above the vibrations, the mean gives a refractive index of 3.213, and the birefringence is 0.117. Light that passes straight through the layers has indices of 3.155 and 3.272, which differ by 0.117. In r²SCAN, whose gaps are usually too narrow, the least direct gap is only 1.32 eV, so the index and the figures that follow from it may be too large. In our tests r²SCAN's ε∞ was 7% above measurement in GaAs, but 29% in Cu₂O, whose band edge has d states.", "Born charges in e, as means over directions: Ge +2.65 (principal values +2.20, +2.85 and +2.90), S −2.65 (principal values −3.44, −2.90 and −1.61).", "Static permittivity, with the ions free and the cell held: 16.2 along a, 19.4 along b and 15.9 along c, with a mean of 17.2. For a field straight across the layers it is 16.2. Of the 6.83 that the ions add to the mean, 2.88 comes from the vibration at 225 cm⁻¹ (kinetic energy 69% S and 31% Ge), 1.51 from that at 256 cm⁻¹ (71% S and 29% Ge) and 1.40 from that at 282 cm⁻¹ (73% S and 27% Ge). The lowest vibration that adds 0.1 or more is at 113 cm⁻¹ (74% Ge and 26% S), and adds 0.56. The polar vibrations' mean frequency, weighted by what each adds and taken over inverse squares, is 207 cm⁻¹.", "Optical vibrations at Γ, without the longitudinal shift, run from 42 to 340 cm⁻¹, and number 21. The lowest one's kinetic energy is 71% Ge and 29% S, and the highest one's 74% S and 26% Ge. With the field that a long polar wave brings, the polar vibrations reach 338 cm⁻¹ at most, so the highest frequency is still the 340 of one that isn't polar."], "on_the_method": {"caveats": ["In r²SCAN, whose gaps are usually too narrow, the least direct gap is only 1.32 eV, so the index and the figures that follow from it may be too large."]}}, "run_times": {"this_calculation": ["Our DFT code, r²SCAN+D4 finite-difference Γ-point phonons with their ground state (8 atoms, 120 k-points): 75 s on 16 vCPUs (Intel Xeon).", "Our DFT code, r²SCAN DFPT permittivity and Born charges with their ground state (8 atoms, 120 k-points, 288-point k-mesh for the field's response in a reduced basis): 4.5 min on 16 vCPUs (Intel Xeon).", "Together these used 92 vCPU-minutes."]}}